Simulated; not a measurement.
{"formula": "Ag2Cr2TiSe6", "space_group": "P-31m", "property": "infrared spectrum", "method": {"name": "r²SCAN, from the harmonic vibrations at Γ and the Born charges, with those charges from Berry phases, and with the electronic permittivity in PBEsol+U (U = 2.8 eV on Cr)", "program": "dft", "known_error": "In our tests of r²SCAN on 200 measured infrared and Raman lines of 41 crystals, half of the frequencies were within 1.6% and nine in ten within 7%, soft ones worst, but no intensity was compared with a measurement; none of those tests was on a magnet."}, "notes": ["By symmetry, the optical modes are 2A1g + 5Eg, seen in Raman spectra alone; 4A2u + 5Eu, seen in infrared spectra alone; and A1u + 3A2g, seen in neither.", "Only a few kinds of bond are examined in naming a mode's motion, so it may also stretch others.", "The magnetic order has less symmetry than the atoms, and the modes are averaged over its domains, so any splitting that it causes is left out.", "The lines are at their harmonic, transverse frequencies. Stability away from Γ wasn't calculated. Intensities are areas, averaged over directions and for a mole of the formula as it's written. A relative one has the largest as 100, and is null where symmetry forbids the line. Brackets give the direction of the field that is absorbed. Only the main shares of the kinetic energy are given.", "The remaining notes are on the crystal's structure and ground state.", "r²SCAN can choose the wrong magnetic order, or give one to a crystal that really has none."], "caution": "The crystal's structure or ground state is in some doubt; see the notes after the results.", "structure": {"cell": {"a": 6.365, "c": 6.62}, "sites": [["Ag", "2c", "1/3", "2/3", 0], ["Cr", "2d", "1/3", "2/3", 0.5], ["Ti", "1b", 0, 0, 0.5], ["Se", "6k", 0.3323, 0, 0.2826]], "relaxed_in": "r²SCAN", "starting_structure": "a calculated one from the Alexandria database"}, "values": {"infrared_active_lines": 9, "strongest_line_cm-1": null}, "ground_state": {"method": "r²SCAN", "program": "dft", "energy_above_hull_meV_per_atom": 15, "magnetic_order": "antiferromagnetic"}, "notes_on_the_results": {"notes": ["HSE06 gave no electronic permittivity. The response to a field didn't converge with the k-points of our usual mesh, and no finer one was run. So PBEsol stood in for HSE06, with a U of 2.8 eV on Cr. In our tests PBEsol+U's value was 8 to 34% above HSE06's in seven magnets, and 81% in one with a narrow gap, so it doesn't compare well with another crystal's in HSE06. The response to a field didn't converge with the k-points of our usual mesh, and a run on a finer one gave no result. The DFT code puts the error of ε∞ at 2.5. So the spectrum's numbers are only as calculated, and none but the number of lines counts as a value.", "The Born charges, as means over directions and each element's atoms, are 1.63 for Ag, 1.83 for Cr, 7.49 for Ti and −2.40 for Se. A line's dipole needn't follow from the mean Born charges, since their principal values run from 0.45 to 2.52 for Cr, from 4.46 to 9.00 for Ti and from −3.27 to −1.42 for Se.", "The highest longitudinal wave lies at 282 cm⁻¹.", "The remaining notes are on the crystal's structure and ground state.", "The crystal's relaxation moved far from the starting structure.", "The crystal's relaxation began in space group C2/m with 11 atoms in the primitive cell, and ended within 0.03 Å of the higher symmetry of space group P-31m.", "Without a U, the gap in r²SCAN of a compound with moments on an open d shell can be several times too narrow."]}, "run_times": {"this_property": ["r²SCAN finite-difference Γ-point phonons with their ground state (22 atoms, 96 k-points, spin-polarised): 60 min on 16 vCPUs (Intel Xeon).", "r²SCAN single point with Berry-phase polarisation, 19 runs (22 atoms, 108 k-points, spin-polarised): 76 s to 3.4 min each on 16 vCPUs, summing to 44 min.", "HSE06 single point (22 atoms, 16 k-points, spin-polarised): 2.2 min on 16 vCPUs (Intel Xeon).", "HSE06 DFPT permittivity and Born charges with their ground state (22 atoms, 16 k-points, spin-polarised): 2.2 h on 32 vCPUs (Intel Xeon).", "PBEsol+U single point, 12 runs (22 atoms, spin-polarised): from 16 s (12 k-points, light settings) to 80 s (24 k-points) on 4 vCPUs (Intel Xeon), summing to 8.2 min.", "PBEsol+U single point (22 atoms, 108 k-points, spin-polarised): 62 s on 16 vCPUs (Intel Xeon).", "PBEsol+U search for the lowest filling of the orbitals, 2 runs (22 atoms, 9 k-points, spin-polarised, light settings): 18 to 23 s each on 4 vCPUs (Intel Xeon).", "PBEsol+U single point with band energies, 4 runs (22 atoms, 108 k-points, spin-polarised): from 25 s (bands at 25 k-points) to 75 s (bands at 15 k-points) on 16 vCPUs, summing to 3.5 min.", "PBEsol+U DFPT permittivity and Born charges with their ground state (22 atoms, 96 k-points, 256-point k-mesh for the field's response in a reduced basis, spin-polarised): 21 min on 32 vCPUs (Intel Xeon).", "PBEsol+U DFPT permittivity and Born charges with their ground state, out of memory (22 atoms, 384 k-points, spin-polarised): 51 s on 32 vCPUs (Intel Xeon).", "Together these used 112 vCPU-hours."]}}